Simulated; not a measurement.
{"formula": "BaCe2CuSe5", "space_group": "I4/mcm", "property": "Bader charges", "method": {"name": "r²SCAN+rVV10, with Bader's analysis of the density", "program": "our DFT code", "known_error": "In our tests on over 100 crystals, our DFT code's and VASP's mean charges of an element differed by 0.01 e in the median, and by about 0.3 e at most, in perchlorates, where our DFT code's match a calculation with all the electrons."}, "notes": ["A Bader charge is not an oxidation state: in a salt it's usually smaller, and in an alloy it also counts how the atoms share the space.", "Our own script averages the atoms' charges, and gives any maximum of the density on a bond between two like atoms of a non-metal or metalloid to those atoms.", "The remaining notes are on the crystal's structure and ground state.", "r²SCAN leaves the 4f electron of trivalent Ce at the Fermi level, which can make an insulator a metal. A partly filled 4f shell has several states in r²SCAN, and a calculation can end in one that is up to 0.1 eV per atom above the lowest.", "Beside the open 4f shell of trivalent Ce, Eu or Yb, the gap in r²SCAN+rVV10 usually opens at the 4f levels, and was 4 to 8 times too narrow in our tests on five oxides.", "r²SCAN+rVV10 can choose the wrong magnetic order, or give one to a crystal that really has none."], "caution": "The crystal's structure or ground state is in some doubt; see the notes after the results.", "structure": {"cell": {"a": 8.033, "c": 14.025}, "sites": [["Ba", "4a", 0, 0, 0.25], ["Ce", "8h", 0.1571, 0.6571, 0], ["Cu", "4b", 0, 0.5, 0.25], ["Se", "4c", 0, 0, 0], ["Se", "16l", 0.1524, 0.6524, 0.3659]], "relaxed_in": "r²SCAN+rVV10", "starting_structure": "a calculated one from the Alexandria database"}, "values": {"mean_charges_e": {"Ba": 1.48, "Ce": 1.78, "Cu": 0.43, "Se": -1.1}, "mean_basin_volumes_Å3": {"Ba": 26.5, "Ce": 19.5, "Cu": 14.1, "Se": 29.3}}, "ground_state": {"method": "r²SCAN+rVV10", "program": "our DFT code", "energy_above_hull_meV_per_atom": 18, "magnetic_order": "antiferromagnetic", "kind_of_order_is_decided_in_this_method": false}, "notes_on_the_results": {"notes": ["The remaining notes are on the crystal's structure and ground state.", "The magnetic order is undecided, since the states that were compared may fill their orbitals differently."]}, "run_times": {"this_property": ["Our DFT code, r²SCAN+rVV10 single point with Bader charges (36 atoms, 48 k-points, spin-polarised): 38 s on 16 vCPUs (Intel Xeon)."]}}